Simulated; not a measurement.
{"formula": "TlBa2YCu2O7", "space_group": "P4/mmm", "property": "pair of antisites", "of": {"defect": "two of Ba, Cu, Tl and Y on each other's sites", "charge": 0}, "method": {"name": "r²SCAN supercell, relaxed in a fixed cell", "program": "dft", "known_error": "It wasn't checked against measurement; in our tests larger cells changed it by up to 0.52 eV, and may change it by more where the two atoms aren't neighbours or leave their sites."}, "notes": ["Only the neutral defect was calculated, though in a crystal with a gap a charged one may cost less.", "The values leave out spin–orbit coupling.", "The remaining notes are on the crystal's structure and ground state.", "r²SCAN can choose the wrong magnetic order, or give one to a crystal that really has none."], "caution": "The crystal's structure or ground state is in some doubt; see the notes after the results.", "values": {"energy_to_exchange_two_nearby_atoms_eV": null}, "structure": {"cell": {"a": 3.842, "c": 12.591}, "sites": [["Tl", "1a", 0, 0, 0], ["Ba", "2h", 0.5, 0.5, 0.207], ["Y", "1d", 0.5, 0.5, 0.5], ["Cu", "2g", 0, 0, 0.3737], ["O", "1c", 0.5, 0.5, 0], ["O", "2g", 0, 0, 0.1649], ["O", "4i", 0, 0.5, 0.3865]], "relaxed_in": "r²SCAN", "starting_structure": "a calculated one from the Materials Project"}, "ground_state": {"method": "r²SCAN", "program": "dft", "energy_above_hull_meV_per_atom": 0, "magnetic_order": "antiferromagnetic"}, "notes_on_the_results": {"notes": ["Its energy isn't settled. The crystal itself has a lower form, into which the defect lets it relax. With both atoms back on their own sites, the supercell of 104 atoms relaxes to 5 meV per atom under the crystal, or 0.57 eV in all. There O has moved furthest, by 0.27 Å, and to within 0.1 Å the space group is Pmm2. A pair that lies 4.36 eV above the cheapest fails a check. The crystal itself has a lower form, into which the defect lets it relax. With both atoms back on their own sites, the supercell of 104 atoms relaxes to 6 meV per atom under the crystal, or 0.60 eV in all. There O has moved furthest, by 0.26 Å, and to within 0.1 Å the space group is Pmma. In a supercell of 104 atoms that repeats every 10.9 Å, the calculation gave 0.94 eV for the exchange of Tl–Y (6.86 Å). The swap is set against the supercell relaxed without it, which lies 0.57 eV under the undistorted crystal. A lone swap's energy in this crystal may be very different, so nothing here counts as a value. A learned potential (PET-OMat) finds the crystal itself ready to distort, as DFT does, so DFT started from the undistorted crystal. Other minima weren't looked for, and one may be lower. Ba–Cu (3.43 Å) doesn't count, since on relaxing one of the two atoms goes back to its own site.", "The remaining notes are on the crystal's structure and ground state.", "Without a U, the gap in r²SCAN of a compound with moments on an open d shell can be several times too narrow."]}, "run_times": {"this_property": ["The learned potential PET-OMat, relaxations of a supercell with an antisite pair, 2 runs (104 atoms): 43 s (6 defect positions) and 68 s (2 defect positions) on 16 vCPUs (AMD EPYC).", "r²SCAN relaxation in a fixed cell, 10 runs (104 atoms, 8 k-points, spin-polarised): from 2.4 min (6 steps) to 7.5 min (22 steps) on 16 vCPUs (Intel Xeon), summing to 45 min.", "r²SCAN single point, 21 runs (spin-polarised): from 39 s (26 atoms, 144 k-points) to 8.5 min (104 atoms, 36 k-points) on 16 vCPUs (Intel Xeon), summing to 56 min.", "r²SCAN single point (26 atoms, 32 k-points, spin-polarised): 19 s on 4 vCPUs (AMD EPYC).", "Together these used 28 vCPU-hours.", "Its runs, timed or not, include those on the perfect crystal."]}}